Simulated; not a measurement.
{"material": "amorphous Zr₀.₇Tm₀.₃O₁.₈₅ on 4H-SiC", "family": "amorphous insulators on GaN and silicon carbide", "design": {"channel": "4H-SiC", "host": "Zr", "guest": "Tm", "share": 0.3, "nitrogen": 0}, "what": "one periodic stack of amorphous Zr₀.₇Tm₀.₃O₁.₈₅ and 4H-SiC(0001), with two interfaces", "formula": "Tm10Zr23C120H24O73Si120", "method": "Quenched from the melt with the learned potential PET-MAD, and partly relaxed in r²SCAN (our DFT code) with the channel's inner planes held. The barriers use this stack's line-up, HSE06 edges for the channel, and dielectric-dependent PBE0 edges for the vibrating glass. The channel is two mirrored halves, whose backs are capped with hydrogen and face each other across a gap.", "check_against_measurements": {"summary": "Barriers for holes were compared with 18 photoemission values from three groups, mostly of simple oxides on GaN. A change of insulator within one group's values was 0.63 eV off, against 1.03 eV for predicting no change, but among the metal oxides alone it was hardly better than predicting no change. Barriers for electrons failed the same check (1.6 eV off, no better than no change), and oxynitrides, the interface's own dipole and the other properties are unchecked.", "properties": {"barrier for holes": {"bar": "missed, with an error in a change of 0.63 eV, where 0.5 was allowed and predicting no change gives 1.03", "least_change_taken_as_resolved": "0.65 eV"}}, "failed": {"barrier for electrons": "an error in a change of 1.63 eV, against a bar of 0.50 and 1.60 for predicting no change"}}, "known_limit": "Against 12 measured cases on GaN and SiC, ten of this method's conduction edges were within about 0.8 eV, as often high as low. MgO's was about 3 eV too low, and that of an oxide of Al and Ti 1.5 eV too high. So a change in the barrier for electrons between insulators was no better than predicting none. Where our DFT code holds a lanthanide's 4f shell in the core, it uses pslibrary's PAW files with an added f projector. That projector was set by agreement with VASP, so a repeat in VASP isn't wholly independent.", "caveats": ["The learned potential treated Tm as Lu. DFT has Tm with its 4f shell in the core, so the edges leave out any 4f levels.", "By our own rule, a cell is partly crystallised if its cations' strongest Bragg peak is over half a perfect crystal's. Glassy ones have 0.15 to 0.4 of it, and some lie between.", "The hybrid's gaps of these glasses can miss those of real films by about 2 eV either way. Silica's is 9.9 eV against a measured 8.9 (Afanas'ev and Stesmans, 2000), and MgO's barriers on GaN are 2.3 eV for holes and 0.1 for electrons, against a measured 1.2 and 2.8 (Supardan and colleagues, 2019)."], "quench_ps": 13.8, "partly_crystallised": false, "strongest_bragg_peak_of_the_cations": 0.323, "barriers_ev": {"electrons": 0.341, "holes": 2.245}, "r2scan_gap_at_one_k_point_ev": 2.372, "largest_force_left_ev_angstrom": 0.114, "structure_from_learned_potential": {"lattice_angstrom": [[9.228, 5.328, 0.0], [-9.228, 5.328, 0.0], [0.0, 0.0, 44.345]], "sites_fractional": [["Si", 0.0055, 0.5036, 0.617], ["Si", 0.1652, 0.8329, 0.6179], ["Si", 0.9967, 0.0005, 0.6189], ["Si", 0.1683, 0.3322, 0.6184], ["Si", 0.339, 0.6667, 0.6186], ["Si", 0.3429, 0.1701, 0.6175], ["Si", 0.5034, 0.5026, 0.6185], ["Si", 0.6678, 0.8356, 0.617], ["Si", 0.5003, 0.9996, 0.6169], ["Si", 0.6705, 0.3346, 0.6174], ["Si", 0.8355, 0.6676, 0.6187], ["Si", 0.8354, 0.1704, 0.6171], ["C", 0.1721, 0.6693, 0.604], ["C", 0.3335, 0.9993, 0.6035], ["C", 0.1694, 0.1654, 0.605], ["C", 0.3349, 0.4992, 0.6043], ["C", 0.5013, 0.8336, 0.6033], ["C", 0.5052, 0.3376, 0.6036], ["C", 0.6695, 0.6689, 0.6041], ["C", 0.834, 0.0025, 0.6036], ["C", 0.6674, 0.1666, 0.6033], ["C", 0.8371, 0.5019, 0.6039], ["C", 0.9999, 0.8353, 0.6043], ["C", 0.0031, 0.3354, 0.6036], ["Si", 0.1679, 0.6672, 0.5613], ["Si", 0.3329, 0.9996, 0.5611], ["Si", 0.167, 0.1662, 0.5618], ["Si", 0.3334, 0.4998, 0.5615], ["Si", 0.4999, 0.8332, 0.561], ["Si", 0.5008, 0.3343, 0.5612], ["Si", 0.6672, 0.6669, 0.5614], ["Si", 0.8335, 0.0003, 0.5611], ["Si", 0.6667, 0.1665, 0.561], ["Si", 0.8339, 0.5004, 0.5613], ["Si", 0.9998, 0.8338, 0.5615], ["Si", 0.0006, 0.3338, 0.5611], ["C", 0.1667, 0.5, 0.5471], ["C", 0.3333, 0.8333, 0.5471], ["C", 0.1667, 1.0, 0.5471], ["C", 0.3333, 0.3333, 0.5471], ["C", 0.5, 0.6667, 0.5471], ["C", 0.5, 0.1667, 0.5471], ["C", 0.6667, 0.5, 0.5471], ["C", 0.8333, 0.8333, 0.5471], ["C", 0.6667, 1.0, 0.5471], ["C", 0.8333, 0.3333, 0.5471], ["C", 0.0, 0.6667, 0.5471], ["C", 0.0, 0.1667, 0.5471], ["Si", 0.1667, 0.5, 0.5044], ["Si", 0.3333, 0.8333, 0.5044], ["Si", 0.1667, 1.0, 0.5044], ["Si", 0.3333, 0.3333, 0.5044], ["Si", 0.5, 0.6667, 0.5044], ["Si", 0.5, 0.1667, 0.5044], ["Si", 0.6667, 0.5, 0.5044], ["Si", 0.8333, 0.8333, 0.5044], ["Si", 0.6667, 1.0, 0.5044], ["Si", 0.8333, 0.3333, 0.5044], ["Si", 0.0, 0.6667, 0.5044], ["Si", 0.0, 0.1667, 0.5044], ["C", 0.1667, 0.6667, 0.4902], ["C", 0.3333, 0.0, 0.4902], ["C", 0.1667, 0.1667, 0.4902], ["C", 0.3333, 0.5, 0.4902], ["C", 0.5, 0.8333, 0.4902], ["C", 0.5, 0.3333, 0.4902], ["C", 0.6667, 0.6667, 0.4902], ["C", 0.8333, 0.0, 0.4902], ["C", 0.6667, 0.1667, 0.4902], ["C", 0.8333, 0.5, 0.4902], ["C", 0.0, 0.8333, 0.4902], ["C", 0.0, 0.3333, 0.4902], ["Si", 0.1667, 0.6667, 0.4476], ["Si", 0.3333, 0.0, 0.4476], ["Si", 0.1667, 0.1667, 0.4476], ["Si", 0.3333, 0.5, 0.4476], ["Si", 0.5, 0.8333, 0.4476], ["Si", 0.5, 0.3333, 0.4476], ["Si", 0.6667, 0.6667, 0.4476], ["Si", 0.8333, 0.0, 0.4476], ["Si", 0.6667, 0.1667, 0.4476], ["Si", 0.8333, 0.5, 0.4476], ["Si", 0.0, 0.8333, 0.4476], ["Si", 0.0, 0.3333, 0.4476], ["C", 1.0, 0.5, 0.4336], ["C", 0.1667, 0.8333, 0.4336], ["C", 0.0, 0.0, 0.4336], ["C", 0.1667, 0.3333, 0.4336], ["C", 0.3333, 0.6667, 0.4336], ["C", 0.3333, 0.1667, 0.4336], ["C", 0.5, 0.5, 0.4336], ["C", 0.6667, 0.8333, 0.4336], ["C", 0.5, 1.0, 0.4336], ["C", 0.6667, 0.3333, 0.4336], ["C", 0.8333, 0.6667, 0.4336], ["C", 0.8333, 0.1667, 0.4336], ["Si", 1.0, 0.5, 0.3909], ["Si", 0.1667, 0.8333, 0.3909], ["Si", 0.0, 0.0, 0.3909], ["Si", 0.1667, 0.3333, 0.3909], ["Si", 0.3333, 0.6667, 0.3909], ["Si", 0.3333, 0.1667, 0.3909], ["Si", 0.5, 0.5, 0.3909], ["Si", 0.6667, 0.8333, 0.3909], ["Si", 0.5, 1.0, 0.3909], ["Si", 0.6667, 0.3333, 0.3909], ["Si", 0.8333, 0.6667, 0.3909], ["Si", 0.8333, 0.1667, 0.3909], ["C", 0.1667, 0.6667, 0.3766], ["C", 0.3333, 0.0, 0.3766], ["C", 0.1667, 0.1667, 0.3766], ["C", 0.3333, 0.5, 0.3766], ["C", 0.5, 0.8333, 0.3766], ["C", 0.5, 0.3333, 0.3766], ["C", 0.6667, 0.6667, 0.3766], ["C", 0.8333, 0.0, 0.3766], ["C", 0.6667, 0.1667, 0.3766], ["C", 0.8333, 0.5, 0.3766], ["C", 0.0, 0.8333, 0.3766], ["C", 0.0, 0.3333, 0.3766], ["H", 0.1667, 0.6667, 0.3525], ["H", 0.3333, 0.0, 0.3525], ["H", 0.1667, 0.1667, 0.3525], ["H", 0.3333, 0.5, 0.3525], ["H", 0.5, 0.8333, 0.3525], ["H", 0.5, 0.3333, 0.3525], ["H", 0.6667, 0.6667, 0.3525], ["H", 0.8333, 0.0, 0.3525], ["H", 0.6667, 0.1667, 0.3525], ["H", 0.8333, 0.5, 0.3525], ["H", 0.0, 0.8333, 0.3525], ["H", 0.0, 0.3333, 0.3525], ["Si", 0.0003, 0.5085, 0.0003], ["Si", 0.1721, 0.8401, 0.9992], ["Si", 0.9977, 0.0015, 0.999], ["Si", 0.1652, 0.3344, 0.9999], ["Si", 0.3322, 0.6686, 0.9997], ["Si", 0.334, 0.1678, 0.0018], ["Si", 0.4975, 0.5019, 0.9986], ["Si", 0.6634, 0.834, 0.9998], ["Si", 0.5004, 0.0034, 0.9988], ["Si", 0.6685, 0.3364, 0.9996], ["Si", 0.8328, 0.6674, 0.9979], ["Si", 0.8333, 0.1709, 0.9998], ["C", 0.1689, 0.6724, 0.014], ["C", 0.3357, 0.0024, 0.0148], ["C", 0.1643, 0.1672, 0.014], ["C", 0.3325, 0.5011, 0.0135], ["C", 0.4992, 0.8357, 0.0137], ["C", 0.5008, 0.3377, 0.0139], ["C", 0.6658, 0.6676, 0.0128], ["C", 0.8315, 0.0013, 0.0134], ["C", 0.6665, 0.1685, 0.0137], ["C", 0.8326, 0.5039, 0.0143], ["C", 0.0002, 0.8348, 0.0126], ["C", 0.0002, 0.3376, 0.0138], ["Si", 0.1672, 0.6679, 0.0566], ["Si", 0.3338, 0.9999, 0.057], ["Si", 0.1658, 0.1665, 0.0567], ["Si", 0.3333, 0.5, 0.0565], ["Si", 0.4998, 0.834, 0.0565], ["Si", 0.5005, 0.3347, 0.0566], ["Si", 0.6665, 0.6664, 0.0562], ["Si", 0.8329, 0.0001, 0.0564], ["Si", 0.6665, 0.1669, 0.0565], ["Si", 0.8331, 0.5009, 0.0566], ["Si", 0.9999, 0.8333, 0.056], ["Si", 0.9999, 0.3341, 0.0565], ["C", 0.1667, 0.5, 0.0709], ["C", 0.3333, 0.8333, 0.0709], ["C", 0.1667, 1.0, 0.0709], ["C", 0.3333, 0.3333, 0.0709], ["C", 0.5, 0.6667, 0.0709], ["C", 0.5, 0.1667, 0.0709], ["C", 0.6667, 0.5, 0.0709], ["C", 0.8333, 0.8333, 0.0709], ["C", 0.6667, 1.0, 0.0709], ["C", 0.8333, 0.3333, 0.0709], ["C", 0.0, 0.6667, 0.0709], ["C", 0.0, 0.1667, 0.0709], ["Si", 0.1667, 0.5, 0.1136], ["Si", 0.3333, 0.8333, 0.1136], ["Si", 0.1667, 1.0, 0.1136], ["Si", 0.3333, 0.3333, 0.1136], ["Si", 0.5, 0.6667, 0.1136], ["Si", 0.5, 0.1667, 0.1136], ["Si", 0.6667, 0.5, 0.1136], ["Si", 0.8333, 0.8333, 0.1136], ["Si", 0.6667, 1.0, 0.1136], ["Si", 0.8333, 0.3333, 0.1136], ["Si", 0.0, 0.6667, 0.1136], ["Si", 0.0, 0.1667, 0.1136], ["C", 0.1667, 0.6667, 0.1278], ["C", 0.3333, 0.0, 0.1278], ["C", 0.1667, 0.1667, 0.1278], ["C", 0.3333, 0.5, 0.1278], ["C", 0.5, 0.8333, 0.1278], ["C", 0.5, 0.3333, 0.1278], ["C", 0.6667, 0.6667, 0.1278], ["C", 0.8333, 0.0, 0.1278], ["C", 0.6667, 0.1667, 0.1278], ["C", 0.8333, 0.5, 0.1278], ["C", 0.0, 0.8333, 0.1278], ["C", 0.0, 0.3333, 0.1278], ["Si", 0.1667, 0.6667, 0.1703], ["Si", 0.3333, 0.0, 0.1703], ["Si", 0.1667, 0.1667, 0.1703], ["Si", 0.3333, 0.5, 0.1703], ["Si", 0.5, 0.8333, 0.1703], ["Si", 0.5, 0.3333, 0.1703], ["Si", 0.6667, 0.6667, 0.1703], ["Si", 0.8333, 0.0, 0.1703], ["Si", 0.6667, 0.1667, 0.1703], ["Si", 0.8333, 0.5, 0.1703], ["Si", 0.0, 0.8333, 0.1703], ["Si", 0.0, 0.3333, 0.1703], ["C", 1.0, 0.5, 0.1844], ["C", 0.1667, 0.8333, 0.1844], ["C", 0.0, 0.0, 0.1844], ["C", 0.1667, 0.3333, 0.1844], ["C", 0.3333, 0.6667, 0.1844], ["C", 0.3333, 0.1667, 0.1844], ["C", 0.5, 0.5, 0.1844], ["C", 0.6667, 0.8333, 0.1844], ["C", 0.5, 1.0, 0.1844], ["C", 0.6667, 0.3333, 0.1844], ["C", 0.8333, 0.6667, 0.1844], ["C", 0.8333, 0.1667, 0.1844], ["Si", 1.0, 0.5, 0.2271], ["Si", 0.1667, 0.8333, 0.2271], ["Si", 0.0, 0.0, 0.2271], ["Si", 0.1667, 0.3333, 0.2271], ["Si", 0.3333, 0.6667, 0.2271], ["Si", 0.3333, 0.1667, 0.2271], ["Si", 0.5, 0.5, 0.2271], ["Si", 0.6667, 0.8333, 0.2271], ["Si", 0.5, 1.0, 0.2271], ["Si", 0.6667, 0.3333, 0.2271], ["Si", 0.8333, 0.6667, 0.2271], ["Si", 0.8333, 0.1667, 0.2271], ["C", 0.1667, 0.6667, 0.2413], ["C", 0.3333, 0.0, 0.2413], ["C", 0.1667, 0.1667, 0.2413], ["C", 0.3333, 0.5, 0.2413], ["C", 0.5, 0.8333, 0.2413], ["C", 0.5, 0.3333, 0.2413], ["C", 0.6667, 0.6667, 0.2413], ["C", 0.8333, 0.0, 0.2413], ["C", 0.6667, 0.1667, 0.2413], ["C", 0.8333, 0.5, 0.2413], ["C", 0.0, 0.8333, 0.2413], ["C", 0.0, 0.3333, 0.2413], ["H", 0.1667, 0.6667, 0.2655], ["H", 0.3333, 0.0, 0.2655], ["H", 0.1667, 0.1667, 0.2655], ["H", 0.3333, 0.5, 0.2655], ["H", 0.5, 0.8333, 0.2655], ["H", 0.5, 0.3333, 0.2655], ["H", 0.6667, 0.6667, 0.2655], ["H", 0.8333, 0.0, 0.2655], ["H", 0.6667, 0.1667, 0.2655], ["H", 0.8333, 0.5, 0.2655], ["H", 0.0, 0.8333, 0.2655], ["H", 0.0, 0.3333, 0.2655], ["O", 0.9071, 0.4404, 0.7067], ["O", 0.1832, 0.859, 0.962], ["O", 0.6728, 0.3433, 0.9633], ["O", 0.1653, 0.8079, 0.8397], ["Tm", 0.1825, 0.0999, 0.6821], ["Tm", 0.8132, 0.0015, 0.9327], ["O", 0.652, 0.8293, 0.9621], ["Tm", 0.7819, 0.4406, 0.7454], ["O", 0.9597, 0.1778, 0.7083], ["O", 0.2214, 0.3367, 0.8398], ["O", 0.8388, 0.6386, 0.7221], ["Zr", 0.5362, 0.6621, 0.6873], ["O", 0.0313, 0.4715, 0.8948], ["O", 0.1815, 0.5289, 0.7792], ["O", 0.9289, 0.1824, 0.9035], ["O", 0.8399, 0.1757, 0.6543], ["O", 0.5632, 0.5955, 0.8999], ["O", 0.91, 0.233, 0.8338], ["O", 0.6047, 0.4165, 0.7748], ["O", 0.6698, 0.3222, 0.654], ["Zr", 0.2433, 0.9379, 0.7466], ["Zr", 0.3365, 0.5877, 0.7475], ["O", 0.1931, 0.4923, 0.7135], ["O", 0.4431, 0.7573, 0.7137], ["O", 0.56, 0.5961, 0.8375], ["O", 0.0315, 0.0083, 0.8178], ["Zr", 0.8721, 0.8152, 0.7455], ["O", 0.3391, 0.6662, 0.9629], ["O", 0.9959, 0.6016, 0.8005], ["O", 0.1366, 0.5289, 0.8421], ["Tm", 0.374, 0.5334, 0.8648], ["O", 0.5104, 0.5192, 0.6551], ["O", 0.0491, 0.9734, 0.7216], ["Tm", 0.0054, 0.3676, 0.9384], ["O", 0.832, 0.6687, 0.9601], ["O", 0.1545, 0.8214, 0.655], ["O", 0.2468, 0.2604, 0.7155], ["O", 0.6476, 0.0618, 0.7063], ["O", 0.0013, 0.5217, 0.9641], ["Zr", 0.0138, 0.8359, 0.9339], ["Zr", 0.041, 0.3733, 0.6859], ["Zr", 0.9668, 0.64, 0.6871], ["O", 0.3459, 0.0391, 0.7048], ["O", 0.3581, 0.6748, 0.6557], ["Zr", 0.5325, 0.9351, 0.8661], ["O", 0.3354, 0.1652, 0.9654], ["O", 0.4948, 0.5084, 0.96], ["O", 0.7892, 0.7179, 0.7865], ["O", 0.3646, 0.4264, 0.7757], ["O", 0.0467, 0.2387, 0.7852], ["O", 0.9862, 0.9964, 0.9616], ["Zr", 0.5834, 0.1886, 0.801], ["O", 0.4067, 0.7575, 0.843], ["O", 0.1821, 0.0273, 0.9167], ["Zr", 0.9876, 0.7799, 0.8166], ["O", 0.526, 0.7231, 0.7729], ["O", 0.9819, 0.0045, 0.6561], ["Zr", 0.4265, 0.3222, 0.7432], ["O", 0.8628, 0.8544, 0.9069], ["Zr", 0.0481, 0.3204, 0.8713], ["Zr", 0.0679, 0.1578, 0.7452], ["O", 0.4946, 0.0062, 0.9617], ["Tm", 0.3265, 0.8261, 0.6834], ["Zr", 0.5746, 0.5821, 0.7942], ["Tm", 0.2556, 0.2456, 0.93], ["Zr", 0.1752, 0.691, 0.8797], ["O", 0.799, 0.324, 0.7837], ["O", 0.5894, 0.3229, 0.7177], ["Zr", 0.5531, 0.1762, 0.6849], ["O", 0.8401, 0.1756, 0.9627], ["O", 0.7292, 0.9185, 0.8449], ["Tm", 0.2523, 0.7179, 0.8081], ["O", 0.3352, 0.6577, 0.8993], ["O", 0.3732, 0.9242, 0.8936], ["O", 0.0594, 0.8448, 0.7705], ["O", 0.4812, 0.5273, 0.7232], ["O", 0.7295, 0.8254, 0.7103], ["O", 0.6671, 0.0389, 0.7917], ["O", 0.366, 0.1747, 0.6541], ["Zr", 0.7909, 0.0108, 0.6853], ["O", 0.6217, 0.8782, 0.9026], ["Zr", 0.9998, 0.4106, 0.8037], ["Zr", 0.3774, 0.0467, 0.9307], ["O", 0.8441, 0.6645, 0.6554], ["Zr", 0.2258, 0.2021, 0.8104], ["Zr", 0.4841, 0.6939, 0.9318], ["O", 0.8635, 0.9933, 0.7617], ["Zr", 0.7273, 0.7617, 0.8722], ["O", 0.1442, 0.7646, 0.7132], ["O", 0.0181, 0.5125, 0.6544], ["O", 0.493, 0.9982, 0.654], ["O", 0.4109, 0.2104, 0.8156], ["O", 0.2274, 0.3679, 0.8965], ["O", 0.4708, 0.0909, 0.7625], ["Tm", 0.6332, 0.4614, 0.9329], ["O", 0.162, 0.331, 0.9624], ["O", 0.1582, 0.3241, 0.6552], ["O", 0.6651, 0.8425, 0.6544], ["O", 0.0408, 0.7221, 0.9028], ["Tm", 0.5642, 0.9355, 0.7514], ["O", 0.465, 0.2572, 0.9151], ["O", 0.8497, 0.7071, 0.85], ["Zr", 0.8474, 0.0479, 0.809], ["O", 0.3285, 0.8123, 0.7628], ["O", 0.5797, 0.1062, 0.8419], ["O", 0.2412, 0.1383, 0.7644]]}, "structure_after_r2scan": {"lattice_angstrom": [[9.228, 5.328, 0.0], [-9.228, 5.328, 0.0], [0.0, 0.0, 44.345]], "sites_fractional": [["Si", 0.0041, 0.4994, 0.6182], ["Si", 0.1656, 0.8327, 0.6179], ["Si", 0.9946, 0.9964, 0.619], ["Si", 0.1679, 0.3318, 0.6189], ["Si", 0.3381, 0.6622, 0.6183], ["Si", 0.343, 0.1669, 0.6183], ["Si", 0.5022, 0.4978, 0.6181], ["Si", 0.6648, 0.8287, 0.6167], ["Si", 0.4992, 0.9953, 0.6164], ["Si", 0.6694, 0.3313, 0.618], ["Si", 0.8354, 0.6641, 0.6191], ["Si", 0.834, 0.1669, 0.6179], ["C", 0.1704, 0.6665, 0.6048], ["C", 0.3335, 0.9975, 0.6034], ["C", 0.1689, 0.1637, 0.606], ["C", 0.3343, 0.496, 0.604], ["C", 0.5001, 0.8298, 0.6031], ["C", 0.5042, 0.3337, 0.6038], ["C", 0.6691, 0.6645, 0.6041], ["C", 0.8315, 0.9988, 0.604], ["C", 0.667, 0.164, 0.6037], ["C", 0.8364, 0.4984, 0.6045], ["C", 0.9992, 0.8323, 0.6043], ["C", 0.0014, 0.3321, 0.6041], ["Si", 0.1675, 0.6667, 0.5616], ["Si", 0.3329, 0.9994, 0.5611], ["Si", 0.1672, 0.166, 0.5621], ["Si", 0.3333, 0.4991, 0.5614], ["Si", 0.4997, 0.8325, 0.5608], ["Si", 0.5006, 0.3335, 0.5613], ["Si", 0.6673, 0.6661, 0.5614], ["Si", 0.8329, 0.9998, 0.5613], ["Si", 0.6669, 0.1662, 0.5611], ["Si", 0.8338, 0.4997, 0.5616], ["Si", 0.9996, 0.8332, 0.5615], ["Si", 0.0001, 0.3332, 0.5614], ["C", 0.1667, 0.5, 0.5471], ["C", 0.3333, 0.8333, 0.5471], ["C", 0.1667, 1.0, 0.5471], ["C", 0.3333, 0.3333, 0.5471], ["C", 0.5, 0.6667, 0.5471], ["C", 0.5, 0.1667, 0.5471], ["C", 0.6667, 0.5, 0.5471], ["C", 0.8333, 0.8333, 0.5471], ["C", 0.6667, 1.0, 0.5471], ["C", 0.8333, 0.3333, 0.5471], ["C", 0.0, 0.6667, 0.5471], ["C", 0.0, 0.1667, 0.5471], ["Si", 0.1667, 0.5, 0.5044], ["Si", 0.3333, 0.8333, 0.5044], ["Si", 0.1667, 1.0, 0.5044], ["Si", 0.3333, 0.3333, 0.5044], ["Si", 0.5, 0.6667, 0.5044], ["Si", 0.5, 0.1667, 0.5044], ["Si", 0.6667, 0.5, 0.5044], ["Si", 0.8333, 0.8333, 0.5044], ["Si", 0.6667, 1.0, 0.5044], ["Si", 0.8333, 0.3333, 0.5044], ["Si", 0.0, 0.6667, 0.5044], ["Si", 0.0, 0.1667, 0.5044], ["C", 0.1667, 0.6667, 0.4902], ["C", 0.3333, 0.0, 0.4902], ["C", 0.1667, 0.1667, 0.4902], ["C", 0.3333, 0.5, 0.4902], ["C", 0.5, 0.8333, 0.4902], ["C", 0.5, 0.3333, 0.4902], ["C", 0.6667, 0.6667, 0.4902], ["C", 0.8333, 0.0, 0.4902], ["C", 0.6667, 0.1667, 0.4902], ["C", 0.8333, 0.5, 0.4902], ["C", 0.0, 0.8333, 0.4902], ["C", 0.0, 0.3333, 0.4902], ["Si", 0.1667, 0.6667, 0.4476], ["Si", 0.3333, 0.0, 0.4476], ["Si", 0.1667, 0.1667, 0.4476], ["Si", 0.3333, 0.5, 0.4476], ["Si", 0.5, 0.8333, 0.4476], ["Si", 0.5, 0.3333, 0.4476], ["Si", 0.6667, 0.6667, 0.4476], ["Si", 0.8333, 0.0, 0.4476], ["Si", 0.6667, 0.1667, 0.4476], ["Si", 0.8333, 0.5, 0.4476], ["Si", 0.0, 0.8333, 0.4476], ["Si", 0.0, 0.3333, 0.4476], ["C", 1.0, 0.5, 0.4336], ["C", 0.1667, 0.8333, 0.4336], ["C", 0.0, 0.0, 0.4336], ["C", 0.1667, 0.3333, 0.4336], ["C", 0.3333, 0.6667, 0.4336], ["C", 0.3333, 0.1667, 0.4336], ["C", 0.5, 0.5, 0.4336], ["C", 0.6667, 0.8333, 0.4336], ["C", 0.5, 1.0, 0.4336], ["C", 0.6667, 0.3333, 0.4336], ["C", 0.8333, 0.6667, 0.4336], ["C", 0.8333, 0.1667, 0.4336], ["Si", 1.0, 0.5, 0.3909], ["Si", 0.1667, 0.8333, 0.3909], ["Si", 0.0, 0.0, 0.3909], ["Si", 0.1667, 0.3333, 0.3909], ["Si", 0.3333, 0.6667, 0.3909], ["Si", 0.3333, 0.1667, 0.3909], ["Si", 0.5, 0.5, 0.3909], ["Si", 0.6667, 0.8333, 0.3909], ["Si", 0.5, 1.0, 0.3909], ["Si", 0.6667, 0.3333, 0.3909], ["Si", 0.8333, 0.6667, 0.3909], ["Si", 0.8333, 0.1667, 0.3909], ["C", 0.1667, 0.6667, 0.3766], ["C", 0.3333, 0.0, 0.3766], ["C", 0.1667, 0.1667, 0.3766], ["C", 0.3333, 0.5, 0.3766], ["C", 0.5, 0.8333, 0.3766], ["C", 0.5, 0.3333, 0.3766], ["C", 0.6667, 0.6667, 0.3766], ["C", 0.8333, 0.0, 0.3766], ["C", 0.6667, 0.1667, 0.3766], ["C", 0.8333, 0.5, 0.3766], ["C", 0.0, 0.8333, 0.3766], ["C", 0.0, 0.3333, 0.3766], ["H", 0.1667, 0.6667, 0.3525], ["H", 0.3333, 0.0, 0.3525], ["H", 0.1667, 0.1667, 0.3525], ["H", 0.3333, 0.5, 0.3525], ["H", 0.5, 0.8333, 0.3525], ["H", 0.5, 0.3333, 0.3525], ["H", 0.6667, 0.6667, 0.3525], ["H", 0.8333, 0.0, 0.3525], ["H", 0.6667, 0.1667, 0.3525], ["H", 0.8333, 0.5, 0.3525], ["H", 0.0, 0.8333, 0.3525], ["H", 0.0, 0.3333, 0.3525], ["Si", 0.9993, 0.5084, 0.0009], ["Si", 0.1685, 0.8376, 0.0001], ["Si", 0.9965, 0.9982, 0.9993], ["Si", 0.162, 0.3344, 0.9998], ["Si", 0.3308, 0.6681, 0.0003], ["Si", 0.3352, 0.1711, 0.999], ["Si", 0.4959, 0.5018, 0.9999], ["Si", 0.6595, 0.8295, 0.0009], ["Si", 0.4976, 0.0013, 0.9988], ["Si", 0.67, 0.3371, 0.9994], ["Si", 0.8312, 0.6666, 0.9997], ["Si", 0.828, 0.1649, 0.0001], ["C", 0.1679, 0.6714, 0.0146], ["C", 0.3336, 0.0045, 0.0138], ["C", 0.1648, 0.1671, 0.0128], ["C", 0.3295, 0.4999, 0.014], ["C", 0.4972, 0.835, 0.0143], ["C", 0.5004, 0.3365, 0.0133], ["C", 0.6638, 0.6659, 0.014], ["C", 0.8299, 0.9981, 0.0135], ["C", 0.6642, 0.1672, 0.0137], ["C", 0.8318, 0.5027, 0.0149], ["C", 0.999, 0.8343, 0.0138], ["C", 0.9962, 0.3347, 0.0137], ["Si", 0.1671, 0.6678, 0.0569], ["Si", 0.3336, 0.001, 0.0564], ["Si", 0.1664, 0.1664, 0.0562], ["Si", 0.3325, 0.4997, 0.0566], ["Si", 0.4993, 0.8338, 0.0567], ["Si", 0.5002, 0.3339, 0.0563], ["Si", 0.6661, 0.666, 0.0567], ["Si", 0.8327, 0.9994, 0.0565], ["Si", 0.6661, 0.1666, 0.0564], ["Si", 0.8328, 0.5004, 0.0569], ["Si", 0.9999, 0.8334, 0.0565], ["Si", 0.9991, 0.3335, 0.0565], ["C", 0.1667, 0.5, 0.0709], ["C", 0.3333, 0.8333, 0.0709], ["C", 0.1667, 1.0, 0.0709], ["C", 0.3333, 0.3333, 0.0709], ["C", 0.5, 0.6667, 0.0709], ["C", 0.5, 0.1667, 0.0709], ["C", 0.6667, 0.5, 0.0709], ["C", 0.8333, 0.8333, 0.0709], ["C", 0.6667, 1.0, 0.0709], ["C", 0.8333, 0.3333, 0.0709], ["C", 0.0, 0.6667, 0.0709], ["C", 0.0, 0.1667, 0.0709], ["Si", 0.1667, 0.5, 0.1136], ["Si", 0.3333, 0.8333, 0.1136], ["Si", 0.1667, 1.0, 0.1136], ["Si", 0.3333, 0.3333, 0.1136], ["Si", 0.5, 0.6667, 0.1136], ["Si", 0.5, 0.1667, 0.1136], ["Si", 0.6667, 0.5, 0.1136], ["Si", 0.8333, 0.8333, 0.1136], ["Si", 0.6667, 1.0, 0.1136], ["Si", 0.8333, 0.3333, 0.1136], ["Si", 0.0, 0.6667, 0.1136], ["Si", 0.0, 0.1667, 0.1136], ["C", 0.1667, 0.6667, 0.1278], ["C", 0.3333, 0.0, 0.1278], ["C", 0.1667, 0.1667, 0.1278], ["C", 0.3333, 0.5, 0.1278], ["C", 0.5, 0.8333, 0.1278], ["C", 0.5, 0.3333, 0.1278], ["C", 0.6667, 0.6667, 0.1278], ["C", 0.8333, 0.0, 0.1278], ["C", 0.6667, 0.1667, 0.1278], ["C", 0.8333, 0.5, 0.1278], ["C", 0.0, 0.8333, 0.1278], ["C", 0.0, 0.3333, 0.1278], ["Si", 0.1667, 0.6667, 0.1703], ["Si", 0.3333, 0.0, 0.1703], ["Si", 0.1667, 0.1667, 0.1703], ["Si", 0.3333, 0.5, 0.1703], ["Si", 0.5, 0.8333, 0.1703], ["Si", 0.5, 0.3333, 0.1703], ["Si", 0.6667, 0.6667, 0.1703], ["Si", 0.8333, 0.0, 0.1703], ["Si", 0.6667, 0.1667, 0.1703], ["Si", 0.8333, 0.5, 0.1703], ["Si", 0.0, 0.8333, 0.1703], ["Si", 0.0, 0.3333, 0.1703], ["C", 1.0, 0.5, 0.1844], ["C", 0.1667, 0.8333, 0.1844], ["C", 0.0, 0.0, 0.1844], ["C", 0.1667, 0.3333, 0.1844], ["C", 0.3333, 0.6667, 0.1844], ["C", 0.3333, 0.1667, 0.1844], ["C", 0.5, 0.5, 0.1844], ["C", 0.6667, 0.8333, 0.1844], ["C", 0.5, 1.0, 0.1844], ["C", 0.6667, 0.3333, 0.1844], ["C", 0.8333, 0.6667, 0.1844], ["C", 0.8333, 0.1667, 0.1844], ["Si", 1.0, 0.5, 0.2271], ["Si", 0.1667, 0.8333, 0.2271], ["Si", 0.0, 0.0, 0.2271], ["Si", 0.1667, 0.3333, 0.2271], ["Si", 0.3333, 0.6667, 0.2271], ["Si", 0.3333, 0.1667, 0.2271], ["Si", 0.5, 0.5, 0.2271], ["Si", 0.6667, 0.8333, 0.2271], ["Si", 0.5, 1.0, 0.2271], ["Si", 0.6667, 0.3333, 0.2271], ["Si", 0.8333, 0.6667, 0.2271], ["Si", 0.8333, 0.1667, 0.2271], ["C", 0.1667, 0.6667, 0.2413], ["C", 0.3333, 0.0, 0.2413], ["C", 0.1667, 0.1667, 0.2413], ["C", 0.3333, 0.5, 0.2413], ["C", 0.5, 0.8333, 0.2413], ["C", 0.5, 0.3333, 0.2413], ["C", 0.6667, 0.6667, 0.2413], ["C", 0.8333, 0.0, 0.2413], ["C", 0.6667, 0.1667, 0.2413], ["C", 0.8333, 0.5, 0.2413], ["C", 0.0, 0.8333, 0.2413], ["C", 0.0, 0.3333, 0.2413], ["H", 0.1667, 0.6667, 0.2655], ["H", 0.3333, 0.0, 0.2655], ["H", 0.1667, 0.1667, 0.2655], ["H", 0.3333, 0.5, 0.2655], ["H", 0.5, 0.8333, 0.2655], ["H", 0.5, 0.3333, 0.2655], ["H", 0.6667, 0.6667, 0.2655], ["H", 0.8333, 0.0, 0.2655], ["H", 0.6667, 0.1667, 0.2655], ["H", 0.8333, 0.5, 0.2655], ["H", 0.0, 0.8333, 0.2655], ["H", 0.0, 0.3333, 0.2655], ["O", 0.9047, 0.4199, 0.7084], ["O", 0.1751, 0.8506, 0.963], ["O", 0.6782, 0.3452, 0.9629], ["O", 0.1575, 0.7746, 0.8403], ["Tm", 0.1718, 0.043, 0.6813], ["Tm", 0.8001, 0.9749, 0.9339], ["O", 0.6435, 0.8151, 0.9636], ["Tm", 0.7847, 0.4226, 0.7488], ["O", 0.9446, 0.1384, 0.7069], ["O", 0.2189, 0.3076, 0.8397], ["O", 0.8296, 0.6155, 0.7234], ["Zr", 0.5262, 0.6378, 0.6875], ["O", 0.0259, 0.4311, 0.8949], ["O", 0.1828, 0.5023, 0.7823], ["O", 0.9628, 0.1569, 0.9089], ["O", 0.8378, 0.1698, 0.6558], ["O", 0.559, 0.5637, 0.9006], ["O", 0.9101, 0.1998, 0.8361], ["O", 0.6001, 0.3873, 0.776], ["O", 0.6693, 0.3178, 0.6548], ["Zr", 0.2341, 0.9124, 0.7471], ["Zr", 0.3213, 0.5461, 0.7481], ["O", 0.1431, 0.3834, 0.7252], ["O", 0.4101, 0.7085, 0.7139], ["O", 0.5587, 0.5666, 0.8373], ["O", 0.0241, 0.9783, 0.8187], ["Zr", 0.8696, 0.7993, 0.7462], ["O", 0.3381, 0.6666, 0.9634], ["O", 0.9882, 0.5687, 0.8009], ["O", 0.1315, 0.4972, 0.8435], ["Tm", 0.3752, 0.4997, 0.8658], ["O", 0.5074, 0.5044, 0.6549], ["O", 0.0463, 0.9459, 0.7221], ["Tm", 0.9817, 0.3551, 0.9402], ["O", 0.8354, 0.6726, 0.9629], ["O", 0.161, 0.8341, 0.6554], ["O", 0.2523, 0.2178, 0.713], ["O", 0.6283, 0.0283, 0.7057], ["O", 0.0037, 0.5239, 0.9648], ["Zr", 0.0002, 0.7952, 0.9336], ["Zr", 0.0211, 0.3385, 0.6865], ["Zr", 0.9527, 0.6156, 0.6879], ["O", 0.3466, 0.0119, 0.7056], ["O", 0.3552, 0.6627, 0.6553], ["Zr", 0.5275, 0.9047, 0.8661], ["O", 0.3439, 0.1847, 0.9611], ["O", 0.4881, 0.5069, 0.9619], ["O", 0.781, 0.6943, 0.7868], ["O", 0.3572, 0.3917, 0.7749], ["O", 0.0431, 0.2129, 0.786], ["O", 0.9891, 0.993, 0.9614], ["Zr", 0.5756, 0.1587, 0.8014], ["O", 0.3997, 0.7232, 0.8448], ["O", 0.1666, 0.9873, 0.9155], ["Zr", 0.9819, 0.749, 0.8172], ["O", 0.507, 0.6869, 0.7735], ["O", 0.9768, 0.9936, 0.656], ["Zr", 0.4219, 0.2906, 0.7423], ["O", 0.8569, 0.8312, 0.9079], ["Zr", 0.0546, 0.2858, 0.8727], ["Zr", 0.0732, 0.1555, 0.7429], ["O", 0.4884, 0.9986, 0.962], ["Tm", 0.3244, 0.8115, 0.6828], ["Zr", 0.5678, 0.5522, 0.7941], ["Tm", 0.1674, 0.1744, 0.9319], ["Zr", 0.1725, 0.6566, 0.88], ["O", 0.7945, 0.2924, 0.7859], ["O", 0.5934, 0.296, 0.7196], ["Zr", 0.548, 0.1624, 0.6839], ["O", 0.8268, 0.1571, 0.9628], ["O", 0.7237, 0.8896, 0.8459], ["Tm", 0.2516, 0.6918, 0.8086], ["O", 0.3228, 0.6119, 0.9008], ["O", 0.3587, 0.8756, 0.8936], ["O", 0.0522, 0.8155, 0.7713], ["O", 0.4689, 0.4954, 0.7223], ["O", 0.7117, 0.8047, 0.7118], ["O", 0.6573, 0.0028, 0.7917], ["O", 0.3668, 0.1642, 0.6551], ["Zr", 0.7738, 0.9846, 0.6846], ["O", 0.6132, 0.8497, 0.9033], ["Zr", 0.9982, 0.3796, 0.8056], ["Zr", 0.3609, 0.0075, 0.9286], ["O", 0.8442, 0.6588, 0.6559], ["Zr", 0.2173, 0.1709, 0.8098], ["Zr", 0.4746, 0.6666, 0.9338], ["O", 0.8682, 0.9771, 0.762], ["Zr", 0.7238, 0.7325, 0.8733], ["O", 0.1356, 0.7374, 0.712], ["O", 0.0139, 0.5017, 0.6559], ["O", 0.4926, 0.9873, 0.6536], ["O", 0.4008, 0.1765, 0.8156], ["O", 0.2393, 0.3251, 0.8963], ["O", 0.4603, 0.0601, 0.7634], ["Tm", 0.5555, 0.3832, 0.9331], ["O", 0.1495, 0.3288, 0.9625], ["O", 0.1571, 0.3331, 0.6558], ["O", 0.6558, 0.8219, 0.6542], ["O", 0.0356, 0.6796, 0.9046], ["Tm", 0.5502, 0.902, 0.7514], ["O", 0.4792, 0.1918, 0.9094], ["O", 0.8472, 0.6793, 0.8512], ["Zr", 0.8424, 0.0186, 0.809], ["O", 0.3161, 0.7853, 0.7632], ["O", 0.5714, 0.0747, 0.8419], ["O", 0.2317, 0.1105, 0.7641]]}, "definitions": "The barrier for holes is the channel's valence edge less the insulator's, and that for electrons is the insulator's conduction edge less the channel's. By our own rule, the glass's valence edge passes over one filled level for every 20 anions, which in oxides usually puts it 0.2 to 0.7 eV under the highest, and with nitrogen can put it further. Its conduction edge passes over up to as many empty levels that are spread over fewer than ten atoms.", "run_times": ["r²SCAN and HSE06 on the channel's crystal in our DFT code (8 atoms): 8 s on 16 vCPUs (Intel Xeon).", "melt, quench and vibrations of the glass with PET-MAD, 6 runs (97 atoms): 1,408 to 1,802 s each on 4 vCPUs (AMD EPYC).", "r²SCAN relaxation of the glass in our DFT code, 6 runs (97 atoms): 163 to 649 s each on 16 vCPUs (Intel Xeon).", "levels of the glass in our DFT code, once with HSE06 and twice with dielectric-dependent PBE0, 6 runs (97 atoms): 340 to 589 s each on 16 vCPUs (Intel Xeon).", "melt and quench of the insulator on the channel with PET-MAD, 10 runs (274 atoms): 843 to 2,779 s each on 16 vCPUs (AMD EPYC, Intel Xeon).", "r²SCAN relaxation of the stack in our DFT code, 10 runs (370 atoms): 366 to 692 s each on 16 vCPUs (Intel Xeon)."]}